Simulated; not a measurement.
{"formula": "Sc2HfAl3", "space_group": "Imma", "property": "a calculation that gave no result", "of": {"calculation": "magnetocrystalline anisotropy", "settings": {"functional": "r2SCAN", "self-consistent": false}}, "method": {"name": "magnetocrystalline anisotropy, for the crystal as relaxed in r²SCAN", "program": "dft"}, "caution": "The crystal's structure or ground state is in some doubt; see the notes after the results.", "structure": {"cell": {"a": 4.272, "b": 8.349, "c": 12.806}, "sites": [["Sc", "4e", 0, 0.25, 0.1668], ["Sc", "4e", 0, 0.25, 0.4988], ["Hf", "4e", 0, 0.25, 0.8337], ["Al", "4a", 0, 0, 0], ["Al", "8h", 0, 0.0042, 0.6678]], "relaxed_in": "r²SCAN", "starting_structure": "a calculated one from the Alexandria database"}, "ground_state": {"method": "r²SCAN", "program": "dft", "energy_above_hull_meV_per_atom": 46, "magnetic_order": "ferromagnetic", "kind_of_order_is_decided_in_this_method": false}, "notes_on_the_results": {"notes": ["The anisotropy is not settled, since the spins' response to spin–orbit coupling could not be solved.", "The remaining notes are on the crystal's structure and ground state.", "The magnetic order is undecided, since the lowest states are too close to rank with confidence. DFT often gives a metal weak moments that the real one lacks, so this one's may not be real."]}, "run_times": {"this_calculation": ["r²SCAN single point with force-theorem magnetic anisotropy, stopped by an error (12 atoms, 189 k-points, spin-polarised): 42 s on 16 vCPUs (AMD EPYC)."]}}